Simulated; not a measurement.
{"material": "amorphous Nb₇₁Te₂₉ oxide", "family": "optical oxide films and glasses", "design": {"base": "Nb", "second": "Te", "second_percent": 29, "third": null, "third_percent": 0, "fourth": null, "fourth_percent": 0}, "nominal_atomic_percent": {"Nb": 21.16, "O": 70.19, "Te": 8.64}, "method": "One cell of this glass, which learned potentials quenched from the melt and DFT then relaxed. One cell's values scatter about the glass's. Springs kept the hot anions from pairing. So fast a quench leaves more disorder than a real glass has, and the composition may really crystallise or unmix. VASP then calculated the cells in r²SCAN+rVV10 at one k-point, without spin. A learned potential proposes how the ions follow a strain or a field, and directions in which it slides are pinned. That can leave one cell's modulus a fifth too high. The moduli are Voigt's averages, an upper bound. Neighbours are counted within 1.32 times the cation's usual distance to its three nearest anions, and their means are over the cations. The mean bond length averages each kind of bond's median. The formation energy is from the elements' crystals and molecules, with no correction. The electrons' responses are plain r²SCAN's. The spectrum is of independent electrons on a finer mesh, with the empty bands raised by HSE06's shift. Tauc's line is fitted where α is 30,000 to 200,000 per cm, and no gap is given where it ends well below the cells' lowest transitions. The index is at 633 nm, from ε∞ in a finite field, with that spectrum's dispersion.", "check_against_measurements": {"summary": "Against measurements on dense films and bulk glasses of oxides and oxynitrides, this method's mean error, and its root-mean-square error in a change, were: density 1% low and 5% (45 cases); Young's modulus 18% low and 21% (29 cases); index 1% high and 3% (34 cases); dielectric constant κ 3% low and 37% (76 cases); Tauc gap 13% low and 23% (31 cases, and 1 with no value). Over amorphous materials of all sorts, they were 1% high and 2% for 50 bond lengths, and 1% high and 13% for 53 coordination numbers. No formation energy or thermal conductivity was compared.", "properties": {"density": {"bar": "met", "least_change_taken_as_resolved": "12%"}, "Young's modulus": {"bar": "missed, with an error in a change of 21% (23% among films), against a bar of 11% and 64% for predicting no change", "least_change_taken_as_resolved": "26%"}, "refractive index": {"bar": "missed, with an error in a change of 4.1% among films, against a bar of 3.5% and 19% for predicting no change", "least_change_taken_as_resolved": "7%"}, "dielectric constant κ": {"bar": "missed, with an error in a change of 37% (45% among films), against a bar of 15% and 90% for predicting no change", "least_change_taken_as_resolved": "57%"}, "Tauc gap": {"bar": "missed, with an error in a change of 23%, against a bar of 9% and 39% for predicting no change", "least_change_taken_as_resolved": "26%"}, "mean bond length": {"bar": "missed, with an error in a change of 2.7% among films, against a bar of 2% and 22% for predicting no change", "least_change_taken_as_resolved": "4%"}, "mean coordination number": {"bar": "missed, with an error in a change of 13% (15% among films), against a bar of 10% and 69% for predicting no change", "least_change_taken_as_resolved": "17%"}}}, "atoms_in_the_cell": {"Nb": 22, "O": 73, "Te": 9}, "density_g_per_cm3": 4.487, "youngs_modulus_gpa": 55.042, "mean_coordination": 5.258, "mean_bond_length_angstrom": 1.969, "formation_energy_ev_per_atom": -2.389, "static_dielectric_constant": 25.099, "refractive_index": 2.111, "tauc_gap_ev": 4.025, "bulk_modulus_gpa": 39.141, "shear_modulus_gpa": 21.745, "electronic_dielectric_constant": 4.214, "hse06_gap_between_levels_at_gamma_ev": 4.053, "failures": [], "structure_from_the_learned_potential": {"cubic_cell_side_angstrom": 11.66, "positions_angstrom": {"Nb": [[7.768, 4.864, 3.779], [3.04, 5.936, 2.172], [3.463, 1.152, 10.518], [9.591, 3.091, 1.826], [11.561, 4.047, 4.471], [2.343, 2.423, 1.977], [7.589, 0.007, 7.848], [11.532, 5.996, 0.309], [5.601, 7.008, 9.171], [0.461, 7.687, 3.69], [10.355, 9.279, 1.423], [0.631, 10.639, 10.913], [5.966, 10.032, 10.583], [0.162, 2.775, 10.65], [0.104, 6.363, 8.94], [8.655, 3.144, 6.534], [6.613, 0.776, 4.641], [8.843, 5.351, 9.435], [9.014, 0.407, 11.314], [3.412, 0.548, 4.336], [4.213, 3.832, 4.382], [10.636, 0.801, 8.328]], "O": [[1.726, 11.354, 4.354], [7.819, 3.546, 2.135], [7.552, 1.201, 0.519], [8.666, 8.445, 1.387], [10.573, 4.684, 1.165], [10.011, 1.641, 2.813], [6.138, 10.359, 1.039], [4.43, 6.702, 1.393], [11.311, 7.443, 1.474], [11.0, 8.013, 8.362], [8.008, 10.531, 10.86], [9.321, 1.137, 7.002], [6.759, 1.925, 7.502], [3.291, 5.689, 4.148], [2.176, 0.046, 11.345], [4.936, 11.179, 4.292], [9.896, 2.337, 0.055], [6.249, 11.271, 8.992], [1.358, 7.605, 5.388], [7.658, 6.627, 9.026], [2.764, 2.484, 4.093], [7.209, 0.256, 2.974], [10.118, 6.436, 10.567], [1.561, 6.13, 7.862], [0.991, 2.851, 0.619], [7.907, 2.105, 5.004], [0.878, 1.129, 2.314], [3.455, 0.887, 2.369], [7.867, 4.651, 5.666], [7.027, 11.28, 6.066], [5.994, 8.854, 9.058], [7.942, 6.587, 3.518], [10.673, 9.208, 11.078], [11.343, 6.103, 3.924], [2.033, 7.549, 2.721], [3.555, 4.02, 2.29], [0.173, 4.641, 10.283], [5.119, 0.328, 11.096], [1.217, 4.801, 5.673], [9.747, 4.165, 3.632], [3.454, 2.379, 0.259], [2.771, 0.243, 8.829], [1.681, 5.611, 0.897], [0.107, 2.091, 4.862], [10.319, 5.395, 8.204], [10.87, 2.526, 8.843], [6.47, 8.173, 11.357], [6.31, 2.826, 10.261], [9.806, 11.077, 1.136], [3.683, 7.263, 9.687], [5.604, 5.389, 10.359], [7.167, 5.97, 1.083], [8.195, 3.89, 8.285], [3.938, 4.143, 6.124], [4.162, 9.613, 10.897], [10.926, 9.176, 3.29], [0.982, 7.044, 10.536], [5.242, 6.449, 7.584], [8.823, 0.772, 9.409], [5.188, 2.04, 4.494], [4.187, 2.255, 8.845], [0.586, 0.605, 7.353], [8.699, 10.155, 7.861], [1.724, 9.414, 9.934], [0.905, 3.777, 3.002], [1.739, 2.3, 9.843], [8.224, 4.433, 11.012], [5.869, 4.585, 3.795], [3.374, 0.804, 6.264], [10.316, 3.657, 6.169], [11.234, 0.638, 10.586], [10.932, 10.514, 9.04], [0.615, 10.045, 0.981]], "Te": [[5.943, 0.519, 1.392], [6.829, 7.769, 1.525], [2.512, 6.136, 6.091], [2.301, 1.597, 7.605], [6.444, 4.348, 0.037], [2.778, 8.212, 11.006], [11.601, 0.536, 3.807], [9.667, 9.071, 9.301], [5.785, 3.254, 8.499]]}}, "structure_relaxed_by_dft": {"cubic_cell_side_angstrom": 11.73, "positions_angstrom": {"Nb": [[7.788, 4.797, 3.842], [3.068, 5.926, 2.17], [3.457, 1.149, 10.57], [9.623, 3.113, 1.812], [11.611, 4.066, 4.482], [2.355, 2.404, 2.005], [7.641, 0.045, 7.904], [11.62, 6.001, 0.318], [5.659, 7.076, 9.222], [0.459, 7.701, 3.654], [10.421, 9.324, 1.411], [0.627, 10.676, 10.948], [5.988, 10.136, 10.662], [0.168, 2.787, 10.753], [0.117, 6.421, 9.0], [8.729, 3.177, 6.621], [6.614, 0.812, 4.678], [8.929, 5.379, 9.536], [9.095, 0.419, 11.388], [3.422, 0.534, 4.373], [4.193, 3.836, 4.429], [10.694, 0.814, 8.4]], "O": [[1.703, 11.45, 4.389], [7.847, 3.584, 2.148], [7.657, 1.266, 0.541], [8.72, 8.499, 1.412], [10.643, 4.695, 1.175], [10.093, 1.664, 2.773], [6.172, 10.527, 1.043], [4.487, 6.655, 1.399], [11.389, 7.486, 1.451], [11.059, 8.07, 8.437], [8.045, 10.649, 10.958], [9.368, 1.186, 7.07], [6.811, 1.968, 7.628], [3.277, 5.676, 4.157], [2.178, 0.007, 11.368], [4.955, 11.246, 4.39], [9.994, 2.36, 0.039], [6.316, 11.341, 9.057], [1.365, 7.622, 5.356], [7.732, 6.655, 9.153], [2.754, 2.475, 4.119], [7.182, 0.334, 2.981], [10.21, 6.465, 10.648], [1.53, 6.201, 7.859], [1.005, 2.872, 0.645], [7.886, 2.164, 5.083], [0.893, 1.116, 2.337], [3.477, 0.866, 2.413], [7.937, 4.68, 5.733], [7.062, 11.413, 6.134], [6.075, 8.926, 9.145], [7.906, 6.499, 3.449], [10.707, 9.247, 11.123], [11.416, 6.108, 3.904], [2.039, 7.538, 2.702], [3.552, 4.003, 2.288], [0.175, 4.649, 10.361], [5.142, 0.352, 11.129], [1.218, 4.83, 5.681], [9.802, 4.151, 3.641], [3.45, 2.331, 0.28], [2.781, 0.25, 8.853], [1.688, 5.607, 0.904], [0.073, 2.091, 4.875], [10.411, 5.424, 8.294], [10.966, 2.528, 8.909], [6.498, 8.32, 11.468], [6.31, 2.885, 10.364], [9.893, 11.132, 1.13], [3.729, 7.338, 9.723], [5.664, 5.435, 10.387], [7.297, 6.104, 0.878], [8.278, 3.937, 8.352], [3.954, 4.126, 6.174], [4.17, 9.693, 10.924], [11.02, 9.213, 3.264], [1.019, 7.056, 10.6], [5.35, 6.505, 7.63], [8.893, 0.793, 9.486], [5.169, 2.025, 4.54], [4.226, 2.254, 8.92], [0.577, 0.614, 7.422], [8.804, 10.294, 7.925], [1.73, 9.436, 9.983], [0.904, 3.766, 3.03], [1.742, 2.295, 9.927], [8.274, 4.414, 11.077], [5.883, 4.514, 3.85], [3.349, 0.819, 6.306], [10.383, 3.688, 6.195], [11.298, 0.63, 10.65], [11.009, 10.569, 9.118], [0.612, 10.068, 0.948]], "Te": [[6.003, 0.622, 1.364], [6.894, 7.803, 1.522], [2.481, 6.184, 6.09], [2.286, 1.597, 7.646], [6.489, 4.434, 0.023], [2.818, 8.272, 11.044], [11.667, 0.546, 3.82], [9.727, 9.14, 9.345], [5.795, 3.276, 8.596]]}}, "run_times": ["melt and quench on the learned potential PET-MAD-S 1.6 (with VASP's single points, to correct its pressure), 6 runs (104 atoms): 7,315 to 8,002 s each on 4 vCPUs (AMD EPYC).", "r²SCAN+rVV10 relaxation in VASP, 6 runs (104 atoms): 481 to 1,300 s each on 16 vCPUs (AMD EPYC, Intel Xeon).", "r²SCAN response to a field in VASP, 4 runs (104 atoms): 2,288 to 5,739 s each on 16 vCPUs (AMD EPYC, Intel Xeon).", "r²SCAN+rVV10 force constants in VASP, 4 runs (104 atoms): 452 to 1,067 s each on 16 vCPUs (AMD EPYC, Intel Xeon).", "r²SCAN+rVV10 elastic constants in VASP, 6 runs (104 atoms): 799 to 2,028 s each on 16 vCPUs (AMD EPYC, Intel Xeon).", "HSE06 levels in VASP, 4 runs (104 atoms): 188 to 411 s each on 16 vCPUs (AMD EPYC, Intel Xeon).", "r²SCAN optical spectrum in VASP, 4 runs (104 atoms): 678 to 1,278 s each on 16 vCPUs (AMD EPYC).", "r²SCAN response to a field in VASP (again, by damped steps, as the Born charges had missed their sum rule) (104 atoms): 5,097 s on 16 vCPUs (AMD EPYC)."]}